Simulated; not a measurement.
{"formula": "PdCuZn2", "space_group": "P4/mmm", "property": "relaxed structure and formation energy", "method": {"name": "r²SCAN", "program": "dft", "known_error": "On alloys and other crystals with few anions or none in our tests, it missed measured formation enthalpies by 0.05 eV per atom and volumes by 1.5% on average. Its competing phases and elements may have used any of our builds. Put on one zero, their energies agreed within 0.13 meV per atom in nine of ten, but about one magnetic run in fifty ended in another state."}, "notes": ["A learned potential took the relaxation's first steps, and DFT finished it. No distortion of lower symmetry was looked for, except any that an order of spins or orbitals brings, so the crystal may be unstable against one.", "The hull is built from a list of measured and predicted phases of these elements, in the same method. Most of those were relaxed by a learned potential and then loosely by DFT, which in a few left the potential's cell as it was.", "In our tests the cohesive energies of 22 transition metals missed by 0.4 eV per atom on average, and a compound carries its elements' errors in proportion.", "The states at the Fermi level are averaged over about 0.1 eV.", "The formation energy is relative to fcc Pd (ferromagnetic in r²SCAN, unlike the real metal; the moments lower that metal by about 10 meV per Pd atom), fcc Cu and hcp Zn."], "caution": "Some of these results are doubtful; see the notes after them.", "structure": {"cell": {"a": 3.867, "c": 3.553}, "sites": [["Pd", "1a", 0, 0, 0], ["Cu", "1c", 0.5, 0.5, 0], ["Zn", "2e", 0, 0.5, 0.5]], "relaxed_in": "r²SCAN", "before_relaxation": {"source": "a calculated one from the Alexandria database", "space_group": "P4/mmm", "cell": {"a": 3.932, "c": 3.588}, "sites": [["Pd", "1a", 0, 0, 0], ["Cu", "1c", 0.5, 0.5, 0], ["Zn", "2e", 0, 0.5, 0.5]]}}, "values": {"formation_energy_eV_per_atom": -0.338, "energy_above_hull_meV_per_atom": 15, "cohesive_energy_eV_per_atom": 3.07, "band_gap_eV": 0.0, "states_at_fermi_level_per_eV_per_atom": 0.34, "unenhanced_sommerfeld_coefficient_mJ_per_K2_per_mol_of_atoms": 0.81, "density_g_per_cm3": 9.4, "volume_Å3_per_atom": 13.29, "magnetic_order": "none", "dimensions_of_bonding": 3, "is_polar": false, "nearest_neighbours_Å": {"Cu–Zn": 2.63, "Pd–Zn": 2.63}, "neighbours": {"Pd": "8 Zn at 2.63 Å and 4 Cu at 2.73 Å [cuboctahedron]", "Cu": "8 Zn at 2.63 Å and 4 Pd at 2.73 Å [cuboctahedron]", "Zn": "4 Pd at 2.63 Å, 4 Cu at 2.63 Å and 4 Zn at 2.73 Å [cuboctahedron]"}, "shortest_distances_of_other_pairs_Å": {"Pd–Pd": 3.55, "Cu–Cu": 3.55}, "lowest_mixture_of_other_formulas": [{"formula": "PdZn", "space_group": "P4/mmm", "share_of_atoms": 0.5, "formation_energy_eV_per_atom": -0.596, "structure_is_from": "the Materials Project"}, {"formula": "Cu5Zn8", "space_group": "I-43m", "share_of_atoms": 0.342, "formation_energy_eV_per_atom": -0.126, "structure_is_from": "the Materials Project"}, {"formula": "Cu3Zn", "space_group": "Pm-3m", "share_of_atoms": 0.158, "formation_energy_eV_per_atom": -0.076, "structure_is_by_analogy": true}], "energy_above_that_mixture_meV_per_atom": 15}, "notes_on_the_results": {"notes": ["Learned potentials relaxed some other structures of this formula and put them higher, and DFT didn't calculate them, so one may still be lower. The nearest is in space group Fm-3m, and is estimated to lie about 15 meV per atom higher.", "The relaxed crystal is itself among the listed phases, one from Alexandria.", "No lower state came from starting with parallel spins."]}, "run_times": {"relaxation_and_ground_state": ["The learned potential PET-MAD, first guess at the structure, which DFT may not use (4 atoms): 14 s on 4 vCPUs (Intel Xeon).", "r²SCAN single point, 4 runs (4 atoms): from 5 s (588 k-points, light settings) to 7 s (588 k-points, spin-polarised, light settings) on 4 vCPUs (AMD EPYC), summing to 25 s.", "r²SCAN relaxation (4 atoms, 686 k-points, 6 steps): 10 s on 4 vCPUs (AMD EPYC).", "r²SCAN relaxation (4 atoms, 3,744 k-points, 7 steps): 14 s on 16 vCPUs (AMD EPYC).", "r²SCAN single point with band energies (4 atoms, 784 k-points, bands at 356 k-points): 9 s on 4 vCPUs (AMD EPYC).", "Together these used 7.6 vCPU-minutes."]}}